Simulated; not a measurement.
{"property": "binding energies and charge levels of a defect pair", "host": "α-quartz SiO₂", "formula": "SiO2", "space_group": "P3_221", "defect": "C on a site of O next to an interstitial F", "symbol": "C_O–F_i", "method": "The defects' values and the gaps are calculated by DFT, and not measured. The main ones are the hybrid HSE06's, with PBE0's and r²SCAN's beside them where those were obtained. The program is the DFT code, a plane-wave PAW code, at 420 eV, with one mean-value k-point in each supercell. In every functional the cell is held at r²SCAN's lattice, and the host's sites and the distances between them are r²SCAN's. At each charge r²SCAN relaxed many starts in the small cell (sites, bonds made or broken, spins and random moves), and the best of those in the main cell. HSE06 then relaxed the best few at the charges that might be stable, with further starts where a carrier might settle on one atom. PBE0, whose gap is wider, relaxed HSE06's lowest states again. Charged cells have Kumagai and Oba's correction (Phys. Rev. B 89, 195205), by our own code, with the static permittivity. Band edges are the perfect crystal's in the same functional, a hybrid's from a coarse mesh plus r²SCAN's change to a fine one, and they aren't shifted to the measured gap. As a check of the size, r²SCAN's lowest structures were relaxed again in the large cell. There is no spin–orbit coupling, dispersion term or vibrational energy. Each run's spin is collinear and fixed. Open shells with no net spin were tried only on dangling bonds in a covalent crystal, or where some moments had turned over by themselves. Holes on separate anions were mostly tried only with parallel spins, so their net spin is undecided.", "known_error": "Against 60 measured levels of pairs, most of them in Si and none a deep one in an oxide, this method's HSE06 missed by 0.09 eV on average and by at most 0.42, so close levels or spins may be in the wrong order, and 14 of the 60 came out metastable or at or beyond a band's edge. Against 18 measured binding energies HSE06 missed by 0.21 eV on average and by at most 0.74, nearly always binding too strongly. Other functionals' values weren't checked against measurements. Levels in wide-gap oxides and nitrides are probably less sure, since they move with the share of exact exchange. The large cell moved about 95% of r²SCAN's levels and bindings by 0.09 eV or less, though it tends to move a layered host's further. Searching 61 defects again, with three times the random moves, found a lower state in HSE06 for 5 of them, by 0.2 to 0.5 eV, and at 7 of 183 stable charges.", "definitions": "The two parts are nearest neighbours of their kinds of site, and an interstitial lies beside its partner or on an atom beside it. A binding energy is the separate parts' energy less the pair's, so it's positive where they attract. At a fixed charge the parts share it in the cheapest way that their counted states allow, which may leave a hole (h⁺) or an electron (e⁻) to the crystal. At a given Fermi level each has its own stable charge, and electrons come and go at that level. A neutral defect is the lowest of its neutral state and its charged ones with their carriers given to the crystal, at the band's edge or self-trapped. Each charge has the lowest sites, shape and spin that were found for it, so a level may join states on unlike sites. Levels are thermodynamic. Stable charges, structures and unlabelled values are HSE06's. A level at or just beyond an edge is of a localised state, and may lie inside the real gap, above all where HSE06's is too narrow. Another functional's values are for the same charges, from its own valence band, and may lie outside its own gap. They're left out where no such state was obtained in it, or its lowest isn't counted. A state isn't counted if a carrier has over 30% of its weight spread on the far half of the atoms, so shallow, hydrogen-like levels are missing, and such a donor or acceptor shows as charged across the gap. Nor is one in which the host breaks down at an extreme charge, by joining its anions with more holes than the parts bring or by further atoms leaving their sites, though most that have a milder charge's shape do count, as do most pairs with v_O at +2. Such states weren't searched in full. A state's energy is its cell's less the perfect cell's, with its electrons exchanged at the valence band's top and no reservoir for its atoms. Its nearest atoms are in Å from its middle. An atom's moment is the spin in its share of the cell, which can be a neighbour's dangling bond's. A small v is a vacancy.", "notes_with_values_in_HSE06_unless_they_name_another_method": ["Some of these results are doubtful; see the notes after them."], "band_gap_eV": {"HSE06": 7.78, "PBE0": 8.55, "r2SCAN": 6.6}, "binding_energies": {"at_fixed_charge": [{"reaction": "C_O(+2) + F_i(+1) → C_O–F_i(+3)", "doubt": "Undecided, since in HSE06 it would move by +1.6 eV with the rearranged states that aren't counted.", "binding_eV": {"HSE06": 4.3, "PBE0": 4.3, "r2SCAN": 4.3}}, {"reaction": "C_O(+2) + F_i(-1) → C_O–F_i(+1)", "binding_eV": {"HSE06": 4.96, "PBE0": 4.96, "r2SCAN": 4.99, "r2SCAN_in_the_large_cell": 4.98}}, {"reaction": "C_O(0) + F_i(0) → C_O–F_i(0)", "binding_eV": {"HSE06": 4.46, "PBE0": 4.45, "r2SCAN": 4.18, "r2SCAN_in_the_large_cell": 4.18}}, {"reaction": "C_O(0) + F_i(-1) → C_O–F_i(-1)", "binding_eV": {"HSE06": 0.92, "PBE0": 0.91, "r2SCAN": 0.74, "r2SCAN_in_the_large_cell": 0.75}}, {"reaction": "C_O(-2) + F_i(-1) → C_O–F_i(-3)", "binding_eV": {"HSE06": -0.83, "PBE0": -0.84, "r2SCAN": -0.88, "r2SCAN_in_the_large_cell": -0.86}}], "by_fermi_level_in_HSE06": [{"fermi_level": "the valence band's top", "reaction": "C_O(+2) + F_i(+1) → C_O–F_i(+3)", "doubt": "Undecided, since in HSE06 it would move by -0.9 eV with the rearranged states that aren't counted.", "binding_eV": {"HSE06": 4.3}}, {"fermi_level": "mid-gap", "reaction": "C_O(0) + F_i(-1) → C_O–F_i(0) + e⁻", "binding_eV": {"HSE06": 2.62}}, {"fermi_level": "the conduction band's bottom", "reaction": "C_O(-2) + F_i(-1) → C_O–F_i(-3)", "binding_eV": {"HSE06": -0.83}}], "between_neutral_defects_in_HSE06": {"binding_eV": {"HSE06": 4.46}, "with_their_carriers_in_the_crystal": []}}, "stable_charges_in_HSE06": [3, 1, 0, -1, -3], "charge_transition_levels": [{"transition": "(+3/+1)", "above_valence_band_eV": {"HSE06": 1.13, "PBE0": 1.53, "r2SCAN": 0.25}, "below_conduction_band_in_HSE06_eV": 6.65}, {"transition": "(+1/0)", "above_valence_band_eV": {"HSE06": 2.38, "PBE0": 2.76, "r2SCAN": 1.5, "r2SCAN_in_the_large_cell": 1.49}, "below_conduction_band_in_HSE06_eV": 5.41}, {"transition": "(0/-1)", "above_valence_band_eV": {"HSE06": 5.58, "PBE0": 5.98, "r2SCAN": 4.74, "r2SCAN_in_the_large_cell": 4.74}, "below_conduction_band_in_HSE06_eV": 2.2}, {"transition": "(-1/-3)", "above_valence_band_eV": {"HSE06": 6.27, "PBE0": 6.67, "r2SCAN": 5.37, "r2SCAN_in_the_large_cell": 5.34}, "below_conduction_band_in_HSE06_eV": 1.52}], "levels_of_metastable_charges_between": [{"transition": "(+3/+2)", "above_valence_band_eV": {"HSE06": 1.77, "r2SCAN": 0.89}, "below_conduction_band_in_HSE06_eV": 6.01}, {"transition": "(+2/+1)", "above_valence_band_eV": {"HSE06": 0.49, "r2SCAN": -0.39}, "below_conduction_band_in_HSE06_eV": 7.29}, {"transition": "(-1/-2)", "above_valence_band_eV": {"HSE06": 6.92, "r2SCAN": 5.85}, "below_conduction_band_in_HSE06_eV": 0.86}, {"transition": "(-2/-3)", "above_valence_band_eV": {"HSE06": 5.61, "r2SCAN": 4.89}, "below_conduction_band_in_HSE06_eV": 2.17}], "parts_alone": {"C_O": {"stable_charges_in_HSE06": [2, 0, -1, -2], "charge_transition_levels": [{"transition": "(+2/0)", "above_valence_band_eV": {"HSE06": 1.96, "PBE0": 2.35, "r2SCAN": 0.99, "r2SCAN_in_the_large_cell": 1.0}, "below_conduction_band_in_HSE06_eV": 5.82}, {"transition": "(0/-1)", "above_valence_band_eV": {"HSE06": 5.11, "PBE0": 5.51, "r2SCAN": 4.23, "r2SCAN_in_the_large_cell": 4.25}, "below_conduction_band_in_HSE06_eV": 2.68}, {"transition": "(-1/-2)", "above_valence_band_eV": {"HSE06": 5.67, "PBE0": 6.07, "r2SCAN": 4.89, "r2SCAN_in_the_large_cell": 4.83}, "below_conduction_band_in_HSE06_eV": 2.11}], "levels_of_metastable_charges_between": [{"transition": "(+2/+1)", "above_valence_band_eV": {"HSE06": 2.23, "PBE0": 2.62, "r2SCAN": 1.33, "r2SCAN_in_the_large_cell": 1.32}, "below_conduction_band_in_HSE06_eV": 5.55}, {"transition": "(+1/0)", "above_valence_band_eV": {"HSE06": 1.69, "PBE0": 2.08, "r2SCAN": 0.66, "r2SCAN_in_the_large_cell": 0.67}, "below_conduction_band_in_HSE06_eV": 6.1}]}, "F_i": {"stable_charges_in_HSE06": [1, 0, -1], "charge_transition_levels": [{"transition": "(+1/0)", "above_valence_band_eV": {"HSE06": 0.88, "PBE0": 1.27, "r2SCAN": -0.11, "r2SCAN_in_the_large_cell": -0.09}, "below_conduction_band_in_HSE06_eV": 6.9}, {"transition": "(0/-1)", "above_valence_band_eV": {"HSE06": 2.05, "PBE0": 2.44, "r2SCAN": 1.3, "r2SCAN_in_the_large_cell": 1.3}, "below_conduction_band_in_HSE06_eV": 5.74}]}}, "states": [{"method": "HSE06", "charge": 3, "stable_for_fermi_levels_eV": [0.0, 1.13], "net_spin_μB": 0, "structure": "One O lies between the sites, with 1 C at 1.11 Å, 4 O at 2.43 to 3.12 Å, 1 F at 2.56 Å and 2 Si at 2.81 to 2.99 Å. One Si lies between the sites, with 3 O at 1.54 to 1.71 Å, 1 F at 1.67 Å and 1 Si at 2.46 Å. One F lies 0.82 Å from a 2-fold site of O, with 2 Si at 1.67 to 1.87 Å. One C lies 0.77 Å from a 2-fold site of O, with 1 O at 1.11 Å and 1 Si at 1.95 Å. A 4-fold site of Si is empty, 1.66 Å from the O, 1.30 Å from the Si and 1.71 Å from the F.", "energy_eV": {"HSE06": -491.317}, "of_which_Kumagai_Oba_correction_eV": 3.24, "nearest_atoms": ["O 0.28 0.84 -0.90", "Si 0.34 -0.77 1.40", "F 0.14 -1.57 -0.05", "C -0.63 1.47 -0.92", "O -1.11 -0.46 1.80", "O 1.46 0.35 1.16", "O 1.35 -1.50 2.57", "Si 1.16 -2.49 -1.31", "Si -2.14 2.35 -1.80"]}, {"method": "HSE06", "charge": 2, "stable_for_fermi_levels_eV": null, "net_spin_μB": 1, "structure": "One O lies 0.91 Å from a 4-fold site of Si, with 1 C at 1.20 Å, 1 Si at 1.82 Å and 1 F at 2.31 Å. One F lies between the sites, with 2 Si at 1.69 to 1.79 Å. One C lies 0.31 Å from a 2-fold site of O, with 1 O at 1.20 Å and 1 Si at 1.91 Å. A 2-fold site of O is empty, 1.63 Å from the O, 1.02 Å from the F and 2.72 Å from the C. Of the host's other atoms, these have drawn together: Si–Si from 3.06 to 2.54 Å and Si–O from 3.53 to 1.95 Å. Its largest moments, in μB, are 0.69 on C and 0.15 on O.", "energy_eV": {"HSE06": -489.544}, "of_which_Kumagai_Oba_correction_eV": 1.52}, {"method": "HSE06", "charge": 1, "stable_for_fermi_levels_eV": [1.13, 2.38], "net_spin_μB": 0, "structure": "One F lies between the sites, with 1 C at 1.26 Å, 7 O at 2.50 to 3.09 Å and 4 Si at 2.62 to 3.02 Å. One C lies on a 2-fold site of O, with 1 F at 1.26 Å and 2 Si at 1.91 to 1.92 Å. Those two atoms are 1.26 Å apart.", "energy_eV": {"HSE06": -489.054}, "of_which_Kumagai_Oba_correction_eV": 0.43, "nearest_atoms": ["F -0.60 -0.14 -0.14", "C 0.60 0.14 0.14", "Si 1.81 -1.07 -0.71", "Si 0.63 1.62 1.36"], "next_state_found": {"method": "HSE06", "higher_by_eV": {"HSE06": 0.05}, "net_spin_μB": 0, "structure": "One F lies between the sites, with 1 C at 1.26 Å, 7 O at 2.47 to 3.09 Å and 4 Si at 2.61 to 2.97 Å. One C lies on a 2-fold site of O, with 1 F at 1.26 Å and 2 Si at 1.91 to 1.92 Å. Those two atoms are 1.26 Å apart."}}, {"method": "HSE06", "charge": 0, "stable_for_fermi_levels_eV": [2.38, 5.58], "net_spin_μB": 1, "structure": "One F lies between the sites, with 1 C at 1.35 Å, 7 O at 2.53 to 3.14 Å and 4 Si at 2.58 to 2.97 Å. One C lies on a 2-fold site of O, with 1 F at 1.35 Å and 2 Si at 1.82 Å. Those two atoms are 1.35 Å apart. Its largest moments, in μB, are 0.76 on C and 0.11 on F.", "energy_eV": {"HSE06": -486.679}, "of_which_Kumagai_Oba_correction_eV": 0, "nearest_atoms": ["F -0.64 -0.13 -0.17", "C 0.64 0.13 0.17", "Si 1.79 -1.06 -0.59", "Si 0.63 1.49 1.38"], "next_state_found": {"method": "HSE06", "higher_by_eV": {"HSE06": 0.26}, "net_spin_μB": 1, "structure": "One F lies between the sites, with 1 C at 1.36 Å, 7 O at 2.45 to 2.83 Å and 4 Si at 2.56 to 2.77 Å. One C lies on a 2-fold site of O, with 1 F at 1.36 Å and 2 Si at 1.82 to 1.83 Å. Those two atoms are 1.36 Å apart. Its largest moments, in μB, are 0.77 on C and 0.10 on F."}}, {"method": "HSE06", "charge": -1, "stable_for_fermi_levels_eV": [5.58, 6.27], "net_spin_μB": 0, "structure": "One F lies between the sites, with 1 C at 1.43 Å, 5 O at 2.44 to 2.81 Å and 4 Si at 2.51 to 2.91 Å. One C lies on a 2-fold site of O, with 1 F at 1.43 Å and 2 Si at 1.74 Å. Those two atoms are 1.43 Å apart.", "energy_eV": {"HSE06": -481.095}, "of_which_Kumagai_Oba_correction_eV": 0.302, "nearest_atoms": ["F -0.67 -0.13 -0.21", "C 0.67 0.13 0.21", "Si 0.64 1.32 1.49", "Si 1.78 -1.08 -0.37"], "next_state_found": {"method": "HSE06", "higher_by_eV": {"HSE06": 0.12}, "net_spin_μB": 0, "structure": "One F lies between the sites, with 1 C at 1.47 Å, 7 O at 2.51 to 2.70 Å and 4 Si at 2.53 to 2.61 Å. One C lies 0.30 Å from a 2-fold site of O, with 1 F at 1.47 Å and 2 Si at 1.75 to 1.76 Å. Those two atoms are 1.47 Å apart."}}, {"method": "HSE06", "charge": -2, "stable_for_fermi_levels_eV": null, "net_spin_μB": 1, "structure": "One F lies between the sites, with 1 Si at 1.70 Å. One C lies 0.45 Å from a 2-fold site of O, with 2 Si at 1.74 to 1.75 Å. Those two atoms are 2.67 Å apart. Its largest moments, in μB, are 0.78 on C.", "energy_eV": {"HSE06": -474.17}, "of_which_Kumagai_Oba_correction_eV": 1.287}, {"method": "HSE06", "charge": -3, "stable_for_fermi_levels_eV": [6.27, 7.78], "net_spin_μB": 0, "structure": "One Si lies between the sites, with 3 O at 1.63 to 1.64 Å and 1 C at 1.78 Å. One O lies between the sites, with 2 Si at 1.65 to 1.74 Å. One C lies 0.40 Å from a 2-fold site of O, with 3 Si at 1.75 to 1.78 Å. One F lies 0.94 Å from a 2-fold site of O, with 1 Si at 1.66 Å. A 4-fold site of Si is empty, 1.45 Å from the Si, 2.60 Å from the O and 3.23 Å from the C. Of the host's other atoms, these have drawn together: Si–Si from 3.06 to 2.54 Å.", "energy_eV": {"HSE06": -468.56}, "of_which_Kumagai_Oba_correction_eV": 2.704, "nearest_atoms": ["Si -0.15 -0.86 -0.99", "O 0.84 0.75 2.41", "C -0.52 -2.14 -2.17", "F -0.19 2.07 0.73", "O -0.45 -1.29 0.55", "O 1.39 -0.31 -0.88", "O -1.04 0.47 -1.36", "Si 0.99 2.30 1.87", "Si 2.26 0.72 3.41", "Si -0.01 -3.76 -1.74", "Si -1.51 -1.76 -3.57", "O 2.31 2.34 3.04"], "next_state_found": {"method": "HSE06", "higher_by_eV": {"HSE06": 0.28}, "net_spin_μB": 0, "structure": "One Si lies between the sites, with 3 O at 1.62 to 1.65 Å and 1 C at 1.78 Å. One O lies between the sites, with 2 Si at 1.59 to 1.79 Å. One C lies 0.44 Å from a 2-fold site of O, with 3 Si at 1.75 to 1.78 Å. One F lies between the sites, with 1 Si at 1.68 Å. A 4-fold site of Si is empty, 1.41 Å from the Si, 2.57 Å from the O and 3.19 Å from the C. A 2-fold site of O is empty, 3.02 Å from the Si, 1.52 Å from the O and 4.80 Å from the C. The two empty sites are 1.62 Å apart. Of the host's other atoms, these have drawn together: Si–Si from 3.06 to 2.46 Å."}}], "search": {"charges_tried": [-5, -4, -3, -2, -1, 0, 1, 2, 3, 4, 5], "r2SCAN_relaxations_in_the_small_cell": 712, "r2SCAN_relaxations_in_the_main_cell": 67, "HSE06_relaxations": 24}, "host_crystal": {"lattice": "relaxed in r²SCAN", "primitive_cell_Å": ["4.9208 0.0000 0.0000", "-2.4604 4.2615 0.0000", "0.0000 0.0000 5.4165"], "atoms_Å": ["Si 2.3079 0.0000 3.6110", "Si -1.1539 1.9987 1.8055", "Si 1.3064 2.2628 0.0000", "O -1.0889 3.1153 2.9720", "O 0.3069 1.7608 1.1665", "O 0.7820 3.6469 4.7775", "O 3.2424 0.6146 2.4444", "O 1.3715 1.1462 4.2499", "O 2.7673 2.5007 0.6389"], "static_permittivity_in_r2SCAN_xx_yy_zz": [4.4, 4.4, 4.6], "supercells": {"small": {"atoms": 72, "nearest_image_Å": 10.1}, "main": {"atoms": 144, "nearest_image_Å": 13, "matrix": [[-2, 1, 0], [-2, -3, 0], [2, 1, 2]], "k_point": [0.23, -0.23, -0.25]}, "large": {"atoms": 288, "nearest_image_Å": 16.9}}}, "notes_on_the_results": {"notes_with_values_in_HSE06_unless_they_name_another_method": ["C_O–F_i(+3) is metastable: in r²SCAN the same atoms are 1.38 eV lower as another defect, which isn't counted and wasn't itself searched. There: One O lies between the sites, with 1 C at 1.11 Å, 4 O at 2.46 to 3.15 Å, 1 F at 2.69 Å and 2 Si at 3.00 to 3.09 Å. One Si lies between the sites, with 4 O at 1.58 to 1.77 Å. One F lies on a 2-fold site of O, with 1 Si at 1.59 Å. One C lies 0.55 Å from a 2-fold site of O, with 1 O at 1.11 Å and 1 Si at 1.92 Å. One Si lies between the sites, with 3 O at 1.56 to 1.70 Å and 1 C at 1.92 Å. A 4-fold site of Si is empty, 2.21 Å from the O, 4.55 Å from the Si and 1.74 Å from the F. A 4-fold site of Si is empty, 1.76 Å from the O, 1.52 Å from the Si and 3.60 Å from the F. The two empty sites are 3.06 Å apart.", "C_O–F_i(+3) has a charge correction of 3.2 eV, so its energy is less sure.", "C_O–F_i(+3) fits a point charge poorly, so its correction may be off by 0.2 eV, by a rough estimate.", "C_O–F_i(-3) is metastable: in r²SCAN the same atoms are 0.14 eV lower as another defect, which isn't counted and wasn't itself searched. There: One Si lies between the sites, with 3 O at 1.63 to 1.65 Å and 1 C at 1.78 Å. One O lies between the sites, with 2 Si at 1.67 to 1.73 Å. One C lies 0.43 Å from a 2-fold site of O, with 3 Si at 1.75 to 1.78 Å. One F lies 0.48 Å from a 2-fold site of O, with 1 Si at 1.63 Å. A 4-fold site of Si is empty, 1.42 Å from the Si, 2.85 Å from the O and 3.20 Å from the C. Of the host's other atoms, these have drawn together: Si–Si from 3.06 to 2.56 Å.", "C_O–F_i(-3) has a charge correction of 2.7 eV, so its energy is less sure.", "C_O–F_i(-3) fits a point charge poorly, so its correction may be off by 0.3 eV, by a rough estimate.", "In r²SCAN, at some Fermi levels, the atoms of C_O–F_i are lower as another defect of charge +3, which isn't counted. There: One O lies between the sites, with 1 C at 1.11 Å, 4 O at 2.46 to 3.15 Å, 1 F at 2.69 Å and 2 Si at 3.00 to 3.09 Å. One Si lies between the sites, with 4 O at 1.58 to 1.77 Å. One F lies on a 2-fold site of O, with 1 Si at 1.59 Å. One C lies 0.55 Å from a 2-fold site of O, with 1 O at 1.11 Å and 1 Si at 1.92 Å. One Si lies between the sites, with 3 O at 1.56 to 1.70 Å and 1 C at 1.92 Å. A 4-fold site of Si is empty, 2.21 Å from the O, 4.55 Å from the Si and 1.74 Å from the F. A 4-fold site of Si is empty, 1.76 Å from the O, 1.52 Å from the Si and 3.60 Å from the F. The two empty sites are 3.06 Å apart.", "C_O–F_i(+3) has a state in which atoms of the host have joined or left their sites, which isn't counted, whether the host or a guest holds the further holes. It would lie under the less positive charges for a Fermi level below 2.04 eV. The state that is given lies 1.81 eV above it.", "C_O–F_i(+5) has a state in which atoms of the host have joined or left their sites, which isn't counted, whether the host or a guest holds the further holes. It would lie under the less positive charges for a Fermi level below 0.78 eV.", "C_O(+3) has a state in which atoms of the host have joined or left their sites, which isn't counted, whether the host or a guest holds the further holes. It would lie under the less positive charges for a Fermi level below 0.35 eV.", "C_O(+4) has a state in which atoms of the host have joined or left their sites, which isn't counted, whether the host or a guest holds the further holes. It would lie under the less positive charges for a Fermi level below 1.23 eV.", "F_i(+1) is metastable: in r²SCAN the same atoms are 0.52 eV lower as another defect, which isn't counted and wasn't itself searched. There: One O lies between the sites, with 1 O at 1.52 Å and 1 Si at 1.65 Å. One F lies 0.48 Å from a 2-fold site of O, with 2 Si at 1.69 to 1.83 Å. Those two atoms are 2.38 Å apart.", "F_i(+1) is metastable: in HSE06 the same atoms are 0.21 eV lower as another defect, which isn't counted and wasn't itself searched. There: One O lies between the sites, with 1 O at 1.45 Å and 1 Si at 1.62 Å. One F lies 0.62 Å from a 2-fold site of O, with 2 Si at 1.72 Å. Those two atoms are 2.37 Å apart. Of the host's other atoms, these have drawn apart: Si–O from 1.61 to 2.31 Å.", "In r²SCAN, at some Fermi levels, the atoms of F_i are lower as another defect of charge +1, which isn't counted. There: One O lies between the sites, with 1 O at 1.52 Å and 1 Si at 1.65 Å. One F lies 0.48 Å from a 2-fold site of O, with 2 Si at 1.69 to 1.83 Å. Those two atoms are 2.38 Å apart."]}, "run_times": ["search of many r²SCAN relaxations, four at a time, in the small cell, 15 runs (72 to 73 atoms): 495 to 1,743 s each on 16 vCPUs (AMD EPYC, Intel Xeon).", "r²SCAN relaxation, in the main cell, 68 runs: 29 to 261 s each on 8 vCPUs (AMD EPYC, Intel Xeon).", "HSE06 band edges, in the primitive cell (9 atoms): 14 s on 32 vCPUs (AMD EPYC).", "r²SCAN band edges, in the primitive cell, 2 runs (9 atoms): 5 to 16 s each on 32 vCPUs (AMD EPYC).", "HSE06 relaxation, in the main cell, 25 runs: 5 to 22 s each on one H100.", "r²SCAN relaxation, in the large cell: 27 s on 32 vCPUs (AMD EPYC).", "r²SCAN relaxation, in the large cell, 5 runs: 6 to 9 s each on one H100.", "PBE0 relaxation, in the main cell, 6 runs: 5 to 7 s each on one H100.", "PBE0 band edges, in the primitive cell (9 atoms): 12 s on 32 vCPUs (AMD EPYC)."]}